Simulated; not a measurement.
{"formula": "InGa2Sb3", "space_group": "Cc", "property": "point defect", "of": {"defect": "Sb vacancy", "site": ["Sb", "4a", 0.3652, 0.4079, 0.1119]}, "method": {"name": "r²SCAN+rVV10 supercell at one k-point, searched from several starting structures in PBEsol, corrected for its size, and set against HSE06's band edges", "program": "VASP 6.6.1, with our DFT code for the band edges and the permittivity, and pydefect 0.10.1 for the correction", "known_error": "Seven anion vacancies' levels were 0.6 eV from measured ones on average; formation energies were 0.5 eV off for Schottky and Frenkel pairs, nearly all in halides, and a like calculation of neutral oxygen vacancies was 0.8 eV off."}, "notes": ["The remaining notes are on the crystal's structure and ground state.", "The ground state's two gaps alone don't show whether spin–orbit coupling has inverted the bands.", "With spin–orbit coupling a gap in r²SCAN+rVV10 is usually too narrow, unless the bands are inverted, so it needn't be nearer the real one than the gap without."], "caution": "Some of these results are doubtful; see the notes after them.", "values": {"host_band_gap_eV": 0.64, "stable_charges": null, "transition_levels": [{"charges": "0/-1", "above_valence_band_eV": null, "below_conduction_band_eV": null}, {"charges": "-1/-2", "above_valence_band_eV": 0.36, "below_conduction_band_eV": 0.28}, {"charges": "-2/-3", "above_valence_band_eV": 0.51, "below_conduction_band_eV": 0.14}], "formation_energy_with_fermi_level_at_valence_band_top_eV": {"+3": 3.07, "0": null, "-1": 2.44, "-2": 2.81, "-3": 3.31}, "formation_energy_with_fermi_level_in_mid_gap_eV": 2.12, "growth_for_these_energies": {"favours_the_defect": "most", "chemical_potentials_from_elements_at_0_K_eV": {"Sb": -0.4}, "in_equilibrium_with": ["the phases into which the crystal would decompose, in its place", "elemental In", "solid InSb from the Materials Project"]}, "opposite_growth": {"chemical_potentials_from_elements_at_0_K_eV": {"Sb": 0.0}, "in_equilibrium_with": ["the phases into which the crystal would decompose, in its place", "elemental Sb"], "adds_to_formation_energy_eV": 0.4}, "unpaired_electrons": {"-1": 0, "-2": 1, "-3": 0}}, "structure": {"cell": {"a": 7.64, "b": 13.249, "c": 7.629, "beta": 109.3}, "sites": [["In", "4a", 0, 0.0855, 0], ["Ga", "4a", 0.0002, 0.4168, -0.0002], ["Ga", "4a", 0.4995, 0.246, 0.9993], ["Sb", "4a", 0.3652, 0.4079, 0.1119], ["Sb", "4a", 0.3684, 0.2412, 0.6294], ["Sb", "4a", 0.3898, 0.0817, 0.1312]], "relaxed_in": "r²SCAN+rVV10", "starting_structure": "a calculated one from the Alexandria database"}, "ground_state": {"method": "r²SCAN+rVV10", "program": "our DFT code", "energy_above_hull_meV_per_atom": 7, "magnetic_order": "none"}, "notes_on_the_results": {"notes": ["Charges from +3 to −3 were calculated, in a supercell of 48 atoms whose images lie 11.7 Å apart. There, at one mean-value k-point, away from Γ, VASP relaxed 23 defect structures with PBEsol, and then, with r²SCAN+rVV10, the best at each charge that the defect held. A relaxation stops, often at its first step in the second functional, once it is predicted to gain under 4 meV more in the first or 8 meV in the second, and that gain is counted. One that runs out of steps may have up to 50 meV left. The size correction (after Kumagai and Oba) uses a static permittivity of 14.4 to 15.1 by axis, from our DFT code's perturbation theory with r²SCAN. That functional gives this crystal a direct gap of only 0.32 eV, so the permittivity is a rough one, from a coarse k-mesh that avoids the points of high symmetry. Of three sites it is on the one that is lowest at a charge of +3, by 0.04 and 0.11 eV in PBEsol. Its other charges were started only there, and on another site its levels may differ.", "Aligned by the mean electrostatic potential, HSE06's valence-band top lies 0.14 eV below r²SCAN+rVV10's, and its conduction-band bottom 0.20 eV above r²SCAN+rVV10's, whose gap is 0.31 eV with the supercell's settings. These values leave out spin–orbit coupling, which narrows the ground state's gap by 0.22 eV. Unless it is said below, a deep level stays put while those edges move, so its depth changes by that edge's shift.", "It isn't known whether the defect can turn positive. At a charge of −1 and −2 the hole has a wide orbital made of the band's own states, so that hole's energy is counted from the valence-band top, and moves with it from r²SCAN to HSE06.", "At a charge of −1, its 2 nearest Ga (at first 2.64 Å away) move about 0.7 Å inwards, and its 2 nearest In (at first 2.80 Å away) move about 0.7 Å inwards. At a charge of −2, with one unpaired electron and 43% of the atoms' spin on one Ga, five Sb and one In, one In atom nearby moves 2.0 Å towards the site, and then has 2 Ga at 2.70 to 2.74 Å and 1 In at 2.85 Å. At a charge of −3, one In atom nearby moves 2.1 Å, into the empty site, and then has 2 Ga at 2.63 to 2.67 Å and 1 In at 2.82 Å.", "At a charge of +3 it or the atoms near it can rearrange, but the best such structure that was found seems to miss being stable by 0.65 eV (which isn't settled) where it comes nearest: its 2 nearest Ga (at first 2.64 Å away) move about 0.5 Å outwards, and its 2 nearest In (at first 2.80 Å away) move about 0.5 Å outwards.", "These energies put the crystal 7 meV per atom above its competing phases of other formulas, which is within the functional's error, so it is taken as level with them, which narrows the chemical potentials' range or fixes them.", "That near the conduction-band bottom, and at so high a charge, (−1/−2) and (−2/−3) may not lie in the gap at all, given the error of the correction for the cell's size.", "These further numbers aren't settled. A state at a charge of +1 isn't counted, since a carrier is too loosely held for this method to be trusted on its energy. With the Fermi level at (0/−1), the uncounted state at a charge of +1 lies 0.20 eV below the two that cross there. That leaves the list of stable charges and the level (0/−1) unsettled.", "A separate search, for the crystal's doping limits, found this defect lower, with a formation energy at the valence-band top of 2.21 eV at a charge of +1, though perhaps on another site. So a stable charge or a level may be missing or wrong here.", "These numbers aren't settled, and are only for information. With the Fermi level at the valence-band top, the formation energy came out at 2.43 eV at a charge of 0.", "The size correction reaches 1.5 eV, so the energy at a charge of −3 is less sure. The charge −2 is stable by only 0.07 eV, which is within this method's error, so it may not be stable at all. At a charge of −3 it has in effect become In on Sb's site beside a vacancy of In. No barrier to that change was calculated, so a plain vacancy may persist, with other levels. Only the nearest neighbours are listed, so longer bonds may be left out.", "At some charges this defect may have a lower structure than the one that is described here, on this site or another. So the values that this is likeliest to change aren't given, and the others are for the structures that were found.", "The remaining notes are on the crystal's structure and ground state.", "In r²SCAN+rVV10, a gap as narrow as this crystal's is often half the real one, or less."]}, "run_times": {"this_property": ["Our DFT code, r²SCAN single point, 2 runs (12 atoms): 6 s (3×3×3 k-mesh) and 38 s (5×5×5 k-mesh) on 4 vCPUs.", "Our DFT code, r²SCAN single point with band energies, 4 runs (12 atoms, 4×4×4 k-mesh): from 13 s (bands at 4 k-points) to 68 s (bands at 94 k-points) on 4 vCPUs, summing to 1.9 min.", "Our DFT code, HSE06 single point with band energies (12 atoms, 36 k-points, bands at 1 k-point): 3.6 min on 16 vCPUs (Intel Xeon).", "Our DFT code, r²SCAN DFPT permittivity and Born charges with their ground state (12 atoms, 3×3×3 k-mesh): 8.5 min on 4 vCPUs (AMD EPYC 9R45).", "Our DFT code, r²SCAN DFPT Γ-point phonons with their ground state (12 atoms, 3×3×3 k-mesh): 3.0 min on one H100 GPU.", "pydefect, finite-size charge corrections, 27 runs: 2 to 3 s each on 4 vCPUs (AMD EPYC), summing to 66 s.", "Its runs, timed or not, include those on the perfect crystal, and any on an element, but not those behind its hull of competing phases."]}}